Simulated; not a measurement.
{"formula": "SrPt2In7", "space_group": "I4/mmm", "property": "plasma frequency and Fermi velocity", "method": {"name": "r²SCAN", "program": "The DFT code and BoltzTraP2 26.3.1", "known_error": "In our tests on 28 metals, its plasma frequencies missed the measured ones by 13% in the median and were mostly too high, most of all in the magnets Fe and FeSn, at 1.7 and 2.6 times the measured."}, "notes": ["BoltzTraP2 interpolated the bands from 1368 irreducible k-points. The sums over the Fermi surface are at 300 K, without spin–orbit coupling. The plasma frequency is Drude's, unscreened. All electrons are taken to have one mean free path λ, which isn't calculated. Correlations that make electrons heavier are left out."], "values": {"plasma_frequency_eV": 5.53, "rms_fermi_velocity_1e5_m_per_s": 7.81, "resistivity_times_mean_free_path_1e-16_ohm_m2": 13.6, "lowest_plasma_frequency_eV": 4.41, "highest_plasma_frequency_eV": 6.01, "resistivity_times_mean_free_path_along_best_axis_1e-16_ohm_m2": 11.7, "resistivity_times_mean_free_path_along_worst_axis_1e-16_ohm_m2": 20.1}, "structure": {"cell": {"a": 4.599, "c": 23.272}, "sites": [["Sr", "2a", 0, 0, 0], ["Pt", "4e", 0, 0, 0.3166], ["In", "2b", 0, 0, 0.5], ["In", "4d", 0, 0.5, 0.25], ["In", "8g", 0, 0.5, 0.1133]], "relaxed_in": "r²SCAN", "starting_structure": "a calculated one from the Alexandria database"}, "ground_state": {"method": "r²SCAN", "program": "dft", "energy_above_hull_meV_per_atom": 102, "magnetic_order": "none"}, "notes_on_the_results": {"notes": ["The plasma frequency is 6.01 eV in the ab plane and 4.41 along c, with a root mean square of 5.53. On their own k-mesh, these sums have 0.47 states per eV and atom at the Fermi level.", "The resistivity times λ is 11.7 × 10⁻¹⁶ Ω m² in the ab plane and 20.1 along c, with a harmonic mean of 13.6."]}, "run_times": {"this_property": ["r²SCAN single point with band energies (10 atoms, 243 k-points, bands at 40 k-points): 16 s on 4 vCPUs (AMD EPYC).", "r²SCAN single point with band energies, 8 runs (10 atoms, 243 k-points): from 10 s (bands at 218 k-points) to 44 s (bands at 1,368 k-points) on 16 vCPUs, summing to 2.7 min.", "BoltzTraP2, band interpolation and Boltzmann transport, 5 runs (10 atoms, 7 bands): from 6 s (40 irreducible k-points) to 18 s (1,368 irreducible k-points) on 4 vCPUs (AMD EPYC), summing to 53 s.", "Together these used 48 vCPU-minutes."]}}